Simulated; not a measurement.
{"formula": "V3Mo2Cr2", "space_group": "C2/m", "property": "magnetic moments under pressure", "method": {"name": "r²SCAN, from cells of slightly less and more volume with the shape and atoms relaxed, at 0 K", "program": "dft", "known_error": "In our tests of r²SCAN on three strongly magnetic metals, the net moment's fall with pressure was within 12% of the measured one in two of them, but three times too small in YFe₂, and in 29 crystals whose d ln m/d ln V was 1 or more, another meta-GGA found no magnetic order in half, and typically differed by a factor of two in the rest."}, "notes": ["The remaining notes are on the crystal's structure and ground state.", "r²SCAN puts the magnetic metals Cr, Fe and Co too low in energy beside many of their compounds, so one that has been made can seem unstable, most of all where that element is among its competing phases.", "r²SCAN can give a metal moments that are too large, or that the real one lacks, and can choose the wrong order."], "structure": {"cell": {"a": 9.486, "b": 3.004, "c": 6.746, "beta": 98.13}, "sites": [["V", "2a", 0, 0, 0], ["V", "4i", 0.1434, 0, 0.4264], ["Mo", "4i", 0.4274, 0, 0.2824], ["Cr", "4i", 0.2841, 0, 0.8581]], "relaxed_in": "r²SCAN", "starting_structure": "a calculated one from the Alexandria database"}, "values": {"log_moment_slope_with_log_volume": 6.04, "hydrostatic_bulk_modulus_GPa": 172}, "ground_state": {"method": "r²SCAN", "program": "dft", "energy_above_hull_meV_per_atom": 76, "magnetic_order": "antiferromagnetic"}, "notes_on_the_results": {"notes": ["With 2% less and more volume (steps of 0.02 in ln V), and the shape and atoms relaxed, in the same magnetic order, the pressure changes by +3.59 and −3.27 GPa, which is a bulk modulus of 172 GPa. Each 1% of volume changes a by 0.27%, b by 0.33% and c by 0.41%, and the angles too.", "The integral of the spin density's size, which is 0.91 μB per atom, changes by −12.59% when squeezed and by +11.56% when stretched, so d ln m/d ln V is 6.04."]}, "run_times": {"this_property": ["r²SCAN relaxation in a fixed cell, 7 runs (14 atoms, 480 k-points, spin-polarised): from 30 s (3 steps) to 81 s (4 steps) on 16 vCPUs, summing to 6.7 min."]}}